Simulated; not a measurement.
{"formula": "NiRhIrPt", "space_group": "P4mm", "property": "magnetic ordering temperature, exchange couplings and magnons", "method": {"name": "r²SCAN linear response, with a classical Monte Carlo", "program": "The DFT code and UppASD 6.0.2"}, "notes": ["The spins are turned slightly, with all the electrons free to relax, and the energy is mapped on E = −Σ J e·e over pairs of unit vectors, so a positive J favours parallel spins.", "The Curie–Weiss temperature is much rougher than an ordering temperature, and can have the wrong sign where couplings compete.", "A coupling's neighbours are the number of such pairs that an atom of its first site has, on average.", "The values leave out spin–orbit coupling.", "The remaining notes are on the crystal's structure and ground state.", "r²SCAN can give a metal moments that are too large, or that the real one lacks, and can choose the wrong order."], "caution": "Some of these results are doubtful; see the notes after them.", "structure": {"cell": {"a": 2.703, "c": 7.383}, "sites": [["Ni", "1a", 0, 0, 0], ["Rh", "1a", 0, 0, 0.4841], ["Ir", "1b", 0.5, 0.5, 0.2329], ["Pt", "1b", 0.5, 0.5, 0.7564]], "relaxed_in": "r²SCAN", "starting_structure": "a calculated one from the Alexandria database"}, "values": {"neel_temperature_K": 129, "mean_field_temperature_K": 157, "curie_weiss_temperature_K": 9.7, "model_keeps_the_order": true, "magnon_bandwidth_meV": 202, "mean_spins_with_what_they_induce_μB": {"Ni": 0.87, "Rh": 0.36}, "chief_couplings": [{"pair": "Ni–Ni", "distance_Å": 2.7, "neighbours": 4, "spins": "opposed", "J_meV": 3.25}, {"pair": "Ni–Ni", "distance_Å": 3.82, "neighbours": 4, "spins": "parallel", "J_meV": 2.7}, {"pair": "Rh–Rh", "distance_Å": 2.7, "neighbours": 4, "spins": "opposed", "J_meV": 2.23}, {"pair": "Rh–Rh", "distance_Å": 3.82, "neighbours": 4, "spins": "parallel", "J_meV": 0.08}, {"pair": "Ni–Rh", "distance_Å": 3.57, "neighbours": 1, "spins": "opposed", "J_meV": 0.51}, {"pair": "Ni–Rh", "distance_Å": 3.81, "neighbours": 1, "spins": "opposed", "J_meV": 0.09}, {"pair": "Ni–Rh", "distance_Å": 4.48, "neighbours": 4, "spins": "parallel", "J_meV": 1.66}, {"pair": "Ni–Rh", "distance_Å": 4.67, "neighbours": 4, "spins": "parallel", "J_meV": 1.48}, {"pair": "Ni–Rh", "distance_Å": 5.23, "neighbours": 4, "spins": "opposed", "J_meV": -6.01}, {"pair": "Ni–Rh", "distance_Å": 5.4, "neighbours": 4, "spins": "opposed", "J_meV": -1.39}]}, "ground_state": {"method": "r²SCAN", "program": "dft", "energy_above_hull_meV_per_atom": 35, "magnetic_order": "antiferromagnetic", "kind_of_order_is_decided_in_this_method": false}, "notes_on_the_results": {"notes": ["In this calculation it is a metal.", "All of one atom's couplings add up to: Ni +47.0, Rh +33.3 meV. In such a sum each counts as positive where it favours this order. The model fades them out between 12 and 24 Å, and each sum is of the faded ones, though the chief couplings are given whole. Couplings that aren't listed change these sums markedly. In the model, parallel spins lie 25 meV per spin above this order, with the structure held.", "In the model this order is stable against every small turn, so no spiral, canting or other order lies lower.", "Moments this small change their size as they turn, which the model leaves out, so the temperatures may be wrong by a factor of two or more. Couplings that oppose this order cancel 47% of those that favour it. The Monte Carlo's figure is sensitive to errors in that share.", "The magnons are from linear spin-wave theory without anisotropy, and long waves travel at 46 km/s in the fastest direction. The long waves' speed in the slowest direction couldn't be settled. But the long waves depend too much on distant couplings for that to be given as a value. The higher magnons would be broadened by the electrons' spin flips. The model holds these small moments at a fixed size, so its magnons may be far off.", "The response is on a k-mesh of 1,183 points, with a smearing of 0.1 eV.", "A metal's distant couplings converge slowly. In our test on 142 metals of up to 16 atoms, by the force theorem, a k-mesh 1.5 times as fine, with the couplings faded out by 36 Å, changed the mean-field temperature by a median 1%. It changed those stiffnesses and magnon speeds that we would give as values by a median 3%, and one in ten by over 14%, and it reversed the order's stability against small turns in 9 of the metals.", "The remaining notes are on the crystal's structure and ground state.", "The magnetic order is undecided, since the lowest states are too close to rank with confidence."]}, "run_times": {"this_property": ["r²SCAN single point (8 atoms, 128 k-points, spin-polarised, light settings): 13 s on 4 vCPUs (AMD EPYC).", "r²SCAN single point with exchange couplings (8 atoms, 1,183 k-points, spin-polarised): 29 min on 8 vCPUs (Intel Xeon).", "UppASD, classical Heisenberg Monte Carlo temperature scan with the model's ground state and spin waves (4 spins and 4,224 couplings per cell, supercells of some thousands of spins): 8.6 min on 4 vCPUs (AMD EPYC).", "Together these used 4.5 vCPU-hours."]}}